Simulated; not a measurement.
{"reaction": "[HfF(OH)(H₂O)₅]²⁺ + HF ⇌ [HfF₂(H₂O)₆]²⁺", "what": "Exchange of hydroxide, oxide or water for HF, to give Hf(IV) with 2 × fluoride, at a net charge of +2", "ligand": {"name": "fluoride", "as_a_neutral_molecule": "HF", "SMILES_without_its_movable_protons,_and_with_its_donors_numbered": "[F-:1]"}, "about": "An equilibrium in water at 25 °C and infinite dilution, of the sort that decides what wet etches, cleans and polishes dissolve and keep in solution. A complex here has one central atom, and is given in its lowest form found, with whatever number of bound waters that has. Ions and ligands are crossed to fill series, so many of these species would really precipitate, polymerise or react further, or form too slowly to be seen, and none of that is considered.", "series": ["Exchange of hydroxide, oxide or water for HF, to give M(IV) with 2 × fluoride, at a net charge of +2", "Exchange of hydroxide, oxide or water for L, with a charge of 0, to give Hf(IV) with 2 × L, at a net charge of +2", "Exchange of hydroxide, oxide or water for HF, to give Hf(IV) with n × fluoride, at a net charge of +2", "Exchange of hydroxide, oxide or water for HF, to give Hf(IV) with 2 × fluoride, at a net charge of q"], "method": {"solvent": "There are two models of the water, both inside a continuum. The fuller one gives each solute 12 explicit outer waters, beyond any that are bound to its centre. The other has no outer waters. The continuum has no hydrogen bonds, and hydrates small or highly charged ions too weakly, so without outer waters a reaction that neutralises charge is often too favourable by many powers of ten.", "structures": "The learned potential OrbMol-v2, with a cheap continuum and corrections from DFT, searched the number of bound waters, the donors, the protons' places, the shape and the conformation. The lowest forms were then relaxed in B3LYP-D4 by PySCF, in C-PCM water with SMD's radii, with def2-SVP on H to F, def2-TZVP on heavier atoms (less the main groups' f functions), and diffuse functions on N, chalcogens and halogens. They were ranked by their free energy in ωB97M-V, the main method, less 8 kJ/mol for each bound water, which is our estimate of its gain from outer waters. The lowest was given outer waters, as were any close second and any likely form with one or two more bound waters, which may last only among outer ones. The lowest of those was then taken, by that method and the potential's vibrations, or by DFT's own where those were in doubt. It's used in every method. The model with no outer waters uses the form from which that cluster was begun, which needn't be its own lowest. Except under its clusters, a species is described below as it is with no outer waters.", "outer_waters": "The learned potential searched about 250 arrangements of the outer waters on that form, and B3LYP-D4 relaxed the whole of the likeliest cluster in which the solute keeps its protons and ligands. Its vibrations are from one-sided differences of DFT's forces, less the potential's estimate of their anharmonic error. A solute X has the chemical potential of X(H₂O)₁₂, less that of (H₂O)₁₂ at a twelfth of the liquid's concentration. One minimum so stands for the liquid's many arrangements. Bound waters may come off as it relaxes, which leaves more than 12 outer ones, and those further ones are subtracted at water's own chemical potential. The solute's conformation isn't searched again among the waters, so it may keep an inner hydrogen bond that they would really open. A free ligand, or an ion with only water's ligands, usually has the mean of two or three independent searches. Any CCSD(T) value with outer waters is ωB97M-V's, plus what CCSD(T) changes in the reaction without them, in which each proton is for this counted as H₃O⁺ less H₂O. There is none if a species has another form among the waters.", "free_energies": "All methods share the terms for nuclear motion: a rigid rotor with B3LYP-D4's unscaled harmonic vibrations, from differences of its forces, with Grimme's free-rotor entropy for modes under about 100 cm⁻¹. Small imaginary wavenumbers, which waters' nearly free turns often give, count as real. The terms include the spin's multiplicity and the symmetry number, which for a complex and its clusters is that of its donors on the nearest ideal polyhedron, halved if it's chiral and its ligand isn't. A linear complex has the whole molecule's, if that is larger. Other forms, conformers and orbital degeneracy aren't counted. Solutes are at 1 mol/L, and water is the pure liquid.", "stand_ins": "So it searched again, with a closed-shell element standing in for the centre, for the outer waters of [HfF(OH)(H₂O)₅]²⁺, and for the outer waters of [HfF₂(H₂O)₆]²⁺. DFT relaxed both results with the real element, and the second was taken if it was clearly lower or a new form.", "energies": "Final energies are single points by PySCF, in the def2-TZVPD basis with density fitting, in SMD's continuum of water at 25 °C, with SMD18's radii for Br and I and at least 2 Å for each metal. Elements past Kr have def2's scalar-relativistic core potentials, and there is no other relativity, no spin–orbit coupling and no counterpoise correction. The second continuum is C-PCM, with 1.2 times the van der Waals radii (1.32 Å for H, and at least 2.4 Å for metals) and no surface tensions. The values in a vacuum are on the same structures. There most ions with two or more negative charges don't bind their last electrons, which only the basis holds in. CCSD(T) is a composite estimate of its basis limit in a vacuum, with ωB97M-V's solvation energy added: Hartree–Fock in quadruple zeta, MP2's correlation extrapolated from triple and quadruple zeta (both by PySCF), and Psi4's DLPNO-CCSD(T) less its local MP2 in triple zeta, with its normal cut-offs, but for a tight one on pairs and looser ones on triples. The bases are jun-cc-pV(n+d)Z for H, B to F and Al to Cl, cc-pwCVnZ for the d block, and aug-cc-pwCVnZ less its highest diffuse shell for the heavier p block, with core potentials from Cu on. The d block's outer cores and the heavier p block's d shells are correlated, and other cores are frozen. On 14 small reactions of ours, the local approximation was 0.014 eV (0.6% of their mean size) from canonical CCSD(T) on average, and at most 0.04 eV (3%), and bound every complex a little too weakly.", "water": "With outer waters, a water molecule's chemical potential is the step from (H₂O)₁₂ to (H₂O)₁₃, by the means of about 16 searches of each. Without them, it's that of one molecule in the continuum, at 55.34 mol/L.", "properties": "Charges, spins and Wiberg's bond orders are of ωB97M-V's orbitals in SMD, in intrinsic atomic orbitals that are built on the free atoms' Hartree–Fock orbitals. The frontier levels are that calculation's too, where the lowest empty one is often a diffuse state, and the dipole is about the centre of mass.", "tests": "Of 464 species that were searched again with twice the starts, 13 came out over 14 kJ/mol lower with outer waters, which is 2.5 powers of ten in a constant, and 13 as much higher. The largest fall was 25 kJ/mol. Of 925 searches of outer waters on ions that had several, 1 ended over 25 kJ/mol above their middle one, or the lower of two. Such a stray is left out, but wouldn't be noticed in a complex with a ligand, which nearly always has only one. In 189 reactions with no outer waters, ωB97M-V/def2-QZVPPD was 2.9 kJ/mol from the main method on average (4.2% of their free energies' mean size). In 189 reactions with no outer waters, ωB97M-V by Psi4 was 0.9 kJ/mol from the main method on average (1.3% of their free energies' mean size).", "runs": "The runs below include those on rival forms, whose warnings needn't apply to the forms that are used."}, "results": [{"model": "with 12 outer waters", "equation": "[HfF(OH)(H₂O)₅]²⁺ + HF ⇌ [HfF₂(H₂O)₆]²⁺", "known_error": "We found too few measured constants of this sort to check it. As a rough guide, this is the check of our binding constants. Against 553 binding constants that were measured, or follow from measured constants, ωB97M-V's values with 12 outer waters were 2.5 powers of ten off on average (50% of their mean size), with a mean error of +1.8.", "scatter": "Independent searches of one solute's outer waters scatter by about 6 kJ/mol, which here is a standard deviation of about 1.5 in the value.", "log₁₀ K of exchange": {"ωB97M-V": 4.8, "PBE0-D3(BJ)": 0.8, "r²SCAN-D4": 2.5, "CCSD(T)": 3.7}, "agreement": "The 4 methods agree in sign, and span 4.0, or 83% of ωB97M-V's value. They share the structures and the model of the water, whose errors aren't in that spread."}, {"model": "with no outer waters", "equation": "[HfF(OH)(H₂O)₅]²⁺ + HF ⇌ [HfF₂(H₂O)₆]²⁺", "known_error": "We found too few measured constants of this sort to check it. As a rough guide, this is the check of our binding constants. Against 553 binding constants that were measured, or follow from measured constants, ωB97M-V's values with no outer waters were 9.3 powers of ten off on average (185% of their mean size), with a mean error of +9.3.", "log₁₀ K of exchange": {"ωB97M-V": 8.8, "PBE0-D3(BJ)": 7.3, "r²SCAN-D4": 9.2, "LC-ωPBE-D3(BJ)": 8.0, "CCSD(T)": 7.6}, "agreement": "The 5 methods agree in sign, and span 1.9, or 22% of ωB97M-V's value. They share the structures and the model of the water, whose errors aren't in that spread.", "in_another_continuum": {"ωB97M-V in C-PCM": 9.6}}], "free_energy's_parts_kJ_per_mol": {"ωB97M-V energy in a vacuum": -110.5, "ωB97M-V SMD solvation": 6.1, "B3LYP-D4 nuclear motion, with spin and symmetry": 54.3, "total with no outer waters": -50.1, "ωB97M-V change to the model with outer waters": 22.6, "total with 12 outer waters": -27.6}, "species": [{"species": "[HfF(OH)(H₂O)₅]²⁺", "spin": "singlet", "coordination_number": 7, "shape": "distorted pentagonal bipyramidal", "opposite_each_other": ["H₂O and OH"], "bonds_to_the_centre": [{"donor": "F", "B3LYP-D4_lengths_Å": [1.983], "ωB97M-V_bond_orders": [0.7]}, {"donor": "OH", "B3LYP-D4_lengths_Å": [1.958], "ωB97M-V_bond_orders": [0.97]}, {"donor": "H₂O", "B3LYP-D4_lengths_Å": [2.231, 2.242, 2.258, 2.29, 2.293], "ωB97M-V_bond_orders": [0.41, 0.4, 0.35, 0.34, 0.34]}], "ωB97M-V_charges_e": {"Hf": 1.84, "F": -0.56, "OH": -0.4, "H₂O, on average": 0.22}, "most_positive_proton": {"on": "O", "ωB97M-V_charge_e": 0.451, "B3LYP-D4_bond_length_Å": 0.972}, "ωB97M-V_levels_eV": {"highest filled": -11.702, "lowest empty": 0.352}, "ωB97M-V_dipole_D": 16.42, "ωB97M-V_SMD_solvation_energy_kJ_per_mol": -1024.4, "CCSD_T1_diagnostic": 0.0139, "B3LYP-D4_zero_point_energy_kJ_per_mol": 359.1, "symmetry_number": 1, "searched": {"relaxations by the learned potential": 264, "constitutions ranked by DFT": 14, "forms that DFT began to relax": 6}, "other_forms": [{"form": "[HfF(OH)(H₂O)₆]²⁺", "spin": "singlet", "shape": "dodecahedral", "donors": {"F": 1, "H₂O": 6, "OH": 1}, "free_energy_above_it_with_no_outer_waters_kJ_per_mol": {"ωB97M-V": 4.6, "PBE0-D3(BJ)": 11.5, "r²SCAN-D4": 4.0, "LC-ωPBE-D3(BJ)": 11.3}}, {"form": "[HfF(OH)(H₂O)₄]²⁺", "spin": "singlet", "shape": "octahedral", "donors": {"F": 1, "H₂O": 4, "OH": 1}, "free_energy_above_it_with_no_outer_waters_kJ_per_mol": {"ωB97M-V": 13.7, "PBE0-D3(BJ)": 9.9, "r²SCAN-D4": 18.0, "LC-ωPBE-D3(BJ)": 7.4}}], "forms_compared_with_outer_waters": {"about": "Each is from its own search, and as DFT left it. Their free energies are by ωB97M-V and the learned potential's vibrations, and are unsure by about 10 kJ/mol. ", "forms": [{"form": "[HfF(OH)(H₂O)₅]²⁺", "spin": "singlet", "shape": "capped trigonal prismatic", "donors": {"F": 1, "OH": 1, "H₂O": 5}, "free_energy_kJ_per_mol": 0}, {"form": "[HfF(OH)(H₂O)₆]²⁺", "spin": "singlet", "shape": "dodecahedral", "donors": {"F": 1, "H₂O": 6, "OH": 1}, "free_energy_kJ_per_mol": 6}]}, "its_clusters_with_outer_waters": [{"hydrogen_bonds_given_to_the_outer_waters": 9, "hydrogen_bonds_taken_from_them": 1, "ωB97M-V_charge_on_them_e": 0.74, "B3LYP-D4_bonds_to_the_centre_Å": {"F": [2.035], "OH": [1.993], "H₂O": [2.199, 2.224, 2.229, 2.246, 2.255]}, "ωB97M-V_chemical_potential_less_that_with_no_outer_waters_kJ_per_mol": -58.2}]}, {"species": "HF", "spin": "singlet", "most_positive_proton": {"on": "F", "ωB97M-V_charge_e": 0.511, "B3LYP-D4_bond_length_Å": 0.936}, "ωB97M-V_most_negative_donor's_charge_e": -0.51, "ωB97M-V_levels_eV": {"highest filled": -14.327, "lowest empty": 2.126}, "ωB97M-V_dipole_D": 2.17, "ωB97M-V_SMD_solvation_energy_kJ_per_mol": -17.9, "CCSD_T1_diagnostic": 0.01, "B3LYP-D4_zero_point_energy_kJ_per_mol": 23.4, "symmetry_number": 1, "searched": {"relaxations by the learned potential": 88, "constitutions ranked by DFT": 1, "forms that DFT began to relax": 1}, "its_clusters_with_outer_waters": [{"hydrogen_bonds_given_to_the_outer_waters": 1, "hydrogen_bonds_taken_from_them": 2, "ωB97M-V_charge_on_them_e": 0.17, "ωB97M-V_chemical_potential_less_that_with_no_outer_waters_kJ_per_mol": -12.1}, {"hydrogen_bonds_given_to_the_outer_waters": 1, "hydrogen_bonds_taken_from_them": 1, "ωB97M-V_charge_on_them_e": 0.16, "ωB97M-V_chemical_potential_less_that_with_no_outer_waters_kJ_per_mol": -9.1}, {"hydrogen_bonds_given_to_the_outer_waters": 1, "hydrogen_bonds_taken_from_them": 2, "ωB97M-V_charge_on_them_e": 0.17, "ωB97M-V_chemical_potential_less_that_with_no_outer_waters_kJ_per_mol": -8.6}]}, {"species": "[HfF₂(H₂O)₆]²⁺", "spin": "singlet", "coordination_number": 8, "shape": "dodecahedral", "bonds_to_the_centre": [{"donor": "F", "B3LYP-D4_lengths_Å": [1.975, 1.975], "ωB97M-V_bond_orders": [0.71, 0.7]}, {"donor": "H₂O", "B3LYP-D4_lengths_Å": [2.26, 2.268, 2.285, 2.289, 2.328, 2.334], "ωB97M-V_bond_orders": [0.37, 0.37, 0.36, 0.36, 0.32, 0.31]}], "ωB97M-V_charges_e": {"Hf": 1.85, "F, on average": -0.56, "H₂O, on average": 0.21}, "most_positive_proton": {"on": "O", "ωB97M-V_charge_e": 0.449, "B3LYP-D4_bond_length_Å": 0.972}, "ωB97M-V_levels_eV": {"highest filled": -12.777, "lowest empty": 0.356}, "ωB97M-V_dipole_D": 19.02, "ωB97M-V_SMD_solvation_energy_kJ_per_mol": -1036.2, "CCSD_T1_diagnostic": 0.0135, "B3LYP-D4_zero_point_energy_kJ_per_mol": 403.3, "symmetry_number": 1.0, "searched": {"relaxations by the learned potential": 264, "constitutions ranked by DFT": 17, "forms that DFT began to relax": 6}, "other_forms": [{"form": "[HfF₂(H₂O)₅]²⁺", "spin": "singlet", "shape": "capped trigonal prismatic", "donors": {"F": 2, "H₂O": 5}, "free_energy_above_it_with_no_outer_waters_kJ_per_mol": {"ωB97M-V": 6.1, "PBE0-D3(BJ)": -1.0, "r²SCAN-D4": 6.5, "LC-ωPBE-D3(BJ)": -0.7}}], "B3LYP-D4_harmonic_wavenumbers_cm⁻¹": "39 86 113 128 139 143 171 175 182 192 200 210 211 222 232 234 247 259 265 289 303 312 316 321 331 364 385 390 394 422 439 514 546 603 614 625 640 676 695 1552 1556 1583 1585 1597 1602 3734 3735 3738 3740 3741 3743 3814 3814 3817 3818 3818 3819", "B3LYP-D4_atoms_Å": "Hf 0.000 0.000 0.000; F 1.157 -0.429 -1.542; F 0.448 -1.482 1.226; O -1.646 0.934 -1.251; O 2.051 0.478 0.896; O -2.007 -0.561 1.039; O -0.987 -1.738 -1.107; O 0.766 2.056 -0.796; O -0.406 1.516 1.626; H -2.495 0.481 -1.384; H -1.836 1.885 -1.189; H 2.223 0.211 1.814; H 2.394 1.381 0.789; H -2.755 0.059 1.024; H -1.947 -0.903 1.946; H -1.909 -1.956 -0.891; H -0.900 -1.774 -2.074; H 0.959 2.096 -1.747; H 0.284 2.871 -0.577; H 0.198 2.255 1.810; H -1.305 1.821 1.833", "its_clusters_with_outer_waters": [{"hydrogen_bonds_given_to_the_outer_waters": 11, "hydrogen_bonds_taken_from_them": 1, "ωB97M-V_charge_on_them_e": 0.78, "B3LYP-D4_bonds_to_the_centre_Å": {"F": [1.996, 1.999], "H₂O": [2.217, 2.272, 2.274, 2.292, 2.317, 2.365]}, "ωB97M-V_chemical_potential_less_that_with_no_outer_waters_kJ_per_mol": -45.6}], "the_first_cluster's_B3LYP-D4_atoms_Å": "Hf 0.000 0.000 0.000; F 0.983 -0.485 -1.672; F 0.195 -1.800 0.841; O -1.426 1.453 -0.877; O 2.123 -0.122 0.854; O -1.912 -0.310 1.270; O -1.445 -1.217 -1.262; O 1.218 1.906 -0.692; O 0.104 1.430 1.765; H -2.406 1.285 -0.984; H -1.278 2.423 -0.756; H 2.157 -0.573 1.748; H 2.537 0.752 1.013; H -2.577 0.416 1.358; H -1.669 -0.563 2.188; H -2.354 -1.395 -0.928; H -1.557 -0.911 -2.204; H 1.444 1.850 -1.633; H 0.764 2.771 -0.564; H 0.977 1.883 1.910; H -0.601 2.119 1.905; O -4.095 -1.660 -0.635; H -4.357 -1.884 0.272; H -4.548 -2.305 -1.202; O -1.766 -0.340 -3.778; H -2.558 0.234 -3.887; H -1.867 -1.040 -4.441; O -0.582 -0.532 3.703; H -0.919 -0.273 4.573; H -0.268 0.297 3.286; O 2.192 -1.111 3.358; H 1.236 -1.139 3.573; H 2.506 -0.319 3.848; O -0.578 3.948 -0.287; H -0.794 4.774 -0.743; H -1.003 3.985 0.602; O 2.773 1.335 4.606; H 3.408 1.532 5.311; H 1.905 1.706 4.902; O -4.034 1.053 -1.199; H -4.145 1.222 -2.162; H -4.163 0.086 -1.074; O 2.614 2.320 2.086; H 2.894 3.236 1.946; H 2.839 2.087 3.019; O -3.794 1.697 1.446; H -4.083 1.660 0.508; H -4.586 1.540 1.982; O 0.304 2.438 5.094; H -0.298 1.889 5.621; H -0.107 2.471 4.215; O -1.742 3.335 2.092; H -1.832 3.781 2.947; H -2.590 2.852 1.928; O -3.988 1.364 -3.941; H -3.784 2.248 -4.288; H -4.743 1.055 -4.468"}], "run_times": ["a search by a learned potential (OrbMol-v2, with a cheap continuum), with single points by B3LYP-D4 in C-PCM water in PySCF, 4 runs (2 to 25 atoms): 18 to 234 s each on 8 vCPUs (AMD EPYC, Intel Xeon).", "relaxation of the likeliest forms by B3LYP-D4 in C-PCM water, in PySCF, 2 runs (24 to 25 atoms): 520 to 602 s each on 8 vCPUs (AMD EPYC).", "a search by a learned potential (OrbMol-v2, with a cheap continuum), with single points and forces by B3LYP-D4 in C-PCM water in PySCF, 2 runs (24 to 25 atoms): 284 to 351 s each on 8 vCPUs (AMD EPYC, Intel Xeon).", "relaxation of the likeliest forms by B3LYP-D4 in C-PCM water, in PySCF, 2 runs (2 to 3 atoms): 16 to 17 s each on 4 vCPUs (AMD EPYC).", "vibrations by B3LYP-D4 in C-PCM water, in PySCF, 2 runs (2 to 3 atoms): 5 s each on 4 vCPUs (AMD EPYC).", "def2-TZVPD single points in PySCF, in four functionals in SMD water, and in ωB97M-V also in C-PCM and a vacuum, 10 runs (2 to 24 atoms): 9 to 847 s each on 4 vCPUs (AMD EPYC, Intel Xeon).", "vibrations by B3LYP-D4 in C-PCM water, in PySCF, 5 runs (16 to 22 atoms): 203 to 470 s each on 16 vCPUs (AMD EPYC, Intel Xeon).", "a search of outer waters by a learned potential (OrbMol-v2, with a cheap continuum), 6 runs (38 to 58 atoms): 374 to 1,417 s each on 32 vCPUs (AMD EPYC, Intel Xeon).", "relaxation with outer waters by B3LYP-D4 in C-PCM water, in PySCF, 9 runs (38 to 58 atoms): 313 to 1,507 s each on 16 vCPUs (AMD EPYC, Intel Xeon).", "a search of outer waters by a learned potential (OrbMol-v2, with a cheap continuum), with a closed-shell stand-in for the centre, 3 runs (55 to 58 atoms): 1,408 to 2,216 s each on 32 vCPUs (AMD EPYC).", "def2-TZVPD single points in PySCF, in three functionals in SMD water, 2 runs (57 to 58 atoms): 697 to 923 s each on 32 vCPUs (AMD EPYC, Intel Xeon).", "def2-TZVPD single points in PySCF, in three functionals in SMD water (55 atoms): 1,489 s on 16 vCPUs (AMD EPYC).", "vibrations with outer waters by B3LYP-D4 in C-PCM water, in PySCF, 8 runs (38 to 57 atoms): 856 to 2,754 s each on 32 vCPUs (AMD EPYC, Intel Xeon).", "def2-TZVPD single points in PySCF, in three functionals in SMD water, 3 runs (38 atoms): 551 to 857 s each on 8 vCPUs (AMD EPYC, Intel Xeon)."]}